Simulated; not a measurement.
{"formula": "PdVO4", "space_group": "I4_1md", "property": "piezoelectric response", "method": {"name": "r²SCAN+U (U = 1 eV on V), from the Berry phases and stresses of strained cells, the Born charges and the vibrations at Γ, at 0 K, with those charges from Berry phases, and with the electronic permittivity in HSE06, in its magnetic order and averaged over that order's domains", "program": "dft", "known_error": "In our tests of r²SCAN on three crystals like wurtzite, d₃₃ was 2 to 20% from the measured one, and a soft crystal's coefficients, or those whose electrons' and atoms' parts largely cancel, can be much further off; none of those tests was on a magnet or was in r²SCAN+U."}, "notes": ["Perturbation theory here doesn't take r²SCAN with spin, so the electronic permittivity, on which k² and g rest in part, is HSE06's. In our tests HSE06's electronic permittivity was 5% below the measured one in MnO, and 7 to 25% below PBEsol+U's in four oxides.", "The coefficients are the independent ones of one structural domain, in Voigt's notation, with x along a and y in the plane of a and b. e is for a held strain, and d for a free crystal. Both change sign in the inverted crystal.", "HSE06, or a U, can also open a gap in a crystal that is really a metal, and an insulator's response then doesn't apply to it.", "The remaining notes are on the crystal's structure and ground state.", "Without a U, r²SCAN can turn an insulating oxide or halide with moments into a metal.", "r²SCAN can give a metal moments that are too large, or that the real one lacks, and can choose the wrong order."], "caution": "Some of these results are doubtful; see the notes after them.", "values": {"largest_longitudinal_e_C_per_m2": 0.48, "largest_longitudinal_d_pC_per_N": 2.2, "largest_shear_d_pC_per_N": 2.7, "size_of_hydrostatic_d_pC_per_N": 0.8, "largest_longitudinal_g_mV_m_per_N": 13.2, "largest_thickness_coupling_k2_percent": 0.3, "largest_shear_thickness_coupling_k2_percent": 0.3, "largest_clamped_film_e31f_C_per_m2": 0.53, "largest_harvesting_figure_GPa": 1.7, "e_C_per_m2": {"e15": 0.13, "e31": -0.34, "e33": 0.48}, "d_pC_per_N": {"d15": 1.0, "d31": -1.5, "d33": 2.2}, "elastic_constants_GPa": {"C11": 463, "C12": 36.2, "C13": 188, "C33": 476, "C44": 120, "C66": 31.5}}, "structure": {"cell": {"a": 6.403, "c": 5.997}, "sites": [["Pd", "4a", 0, 0, 0], ["V", "4a", 0, 0, 0.4981], ["O", "8b", 0, 0.303, 0.5091], ["O", "8b", 0, 0.3111, 0.9871]], "relaxed_in": "r²SCAN", "starting_structure": "a calculated one from the Alexandria database"}, "ground_state": {"method": "r²SCAN", "program": "dft", "energy_above_hull_meV_per_atom": 89, "magnetic_order": "antiferromagnetic"}, "notes_on_the_results": {"notes": ["In r²SCAN the gap is under 0.3 eV, so the crystal was relaxed again in r²SCAN+U, with a U of 1 eV on V. These results are for that crystal, and the structure that is given is the one from which it began. The new cell is 0.3% smaller, and its gap on the k-mesh is 0.59 eV.", "The longitudinal e is largest in size along c, at +0.48 C/m². Of that, +0.13 comes from the electrons with the atoms held, and +0.35 from the atoms' shifts, to which the vibration at 594 cm⁻¹ (81% O and 17% Pd, by kinetic energy) gives +0.36.", "A plate's most nearly longitudinal thickness vibration has a coupling k² of up to 0.3%, with the plate's normal along c. Along it, the static permittivity with the cell held is 18.7, and the stiffness against stretching is 476 GPa. A shear thickness vibration's k² is up to 0.3%, with the normal along (x, y, z) = (0.44, 0.44, 0.78). Its motion is along (x, y, z) = (0.60, 0.60, −0.52), with an e of 0.27 C/m² in size and a stiffness at zero field of 91.1 GPa. The static permittivity along that normal is 25.9.", "In a film that its substrate holds in the plane, the transverse coefficient e₃₁,f, which is the charge on its faces for a stretch in the plane, is up to 0.53 C/m² in size, with the film's normal along (x, y, z) = (0.27, 0.00, 0.96). With that normal, e₃₁,f is −0.53 C/m² for a stretch along (x, y, z) = (0.00, 1.00, 0.00), against −0.45 for one across that. Of the −0.53, −0.01 comes from the electrons with the atoms held, and −0.52 from the atoms' shifts, to which the vibration at 419 cm⁻¹ (93% O, by kinetic energy) gives −0.46. The harvesting figure e₃₁,f²/ε is up to 1.7 GPa, with the normal along c, where the film's relative permittivity is 18.7.", "In size, the largest longitudinal d is 2.2 pC/N, along c. The largest voltage coefficient g of a plate with electrodes on its faces, which is d over the free crystal's permittivity, both along its normal, is 13.2 mV m/N, along c. The largest shear coefficient of any cut is 2.7 pC/N in size, with the field along any direction 39° from c, and the shear in a plane that contains the field. The hydrostatic coefficient, which is the polarisation that an equal pressure on all sides gives, is 0.8 pC/N in size. For a field along the polar axis, in whichever sense gives the larger result, the least of the three principal strain coefficients is −1.6 pC/N.", "The crystal has no gap in r²SCAN, and a separate run found one of 1.56 eV in HSE06.", "For comparison, the crystal was relaxed again and calculated wholly in PBEsol, with a U of 2.4 eV on V. Against the new cell's, its volume there is 0.7% smaller. Its gap on the k-mesh is then 0.59 eV. That gives a largest longitudinal e of 0.43 C/m² and d of 2.1 pC/N. That relaxation, and any run in PBEsol with phonons or Berry phases, count in this record's times, but not in its values."]}, "run_times": {"this_property": ["r²SCAN+U single point, 4 runs (24 atoms, spin-polarised): from 22 s (48 k-points) to 33 s (144 k-points) on 16 vCPUs (Intel Xeon), summing to 1.8 min.", "r²SCAN+U single point, 2 runs (24 atoms, 24 k-points, spin-polarised, light settings): 21 s each on 4 vCPUs (Intel Xeon).", "r²SCAN+U search for the lowest filling of the orbitals, 2 runs (24 atoms, 16 k-points, spin-polarised, light settings): 25 to 57 s each on 4 vCPUs (Intel Xeon).", "r²SCAN+U relaxation (24 atoms, 96 k-points, spin-polarised, 6 steps): 50 s on 16 vCPUs (Intel Xeon).", "r²SCAN+U single point with band energies, 3 runs (24 atoms, 144 k-points, spin-polarised): from 30 s (bands at 9 k-points) to 91 s (bands at 145 k-points) on 16 vCPUs (Intel Xeon), summing to 2.7 min.", "r²SCAN+U finite-difference Γ-point phonons with their ground state (24 atoms, 144 k-points, spin-polarised): 35 min on 16 vCPUs (Intel Xeon).", "r²SCAN+U single point with Berry-phase polarisation, 54 runs (24 atoms, spin-polarised): from 46 s to 3.6 min (both of those: 245 k-points) on 16 vCPUs, summing to 1.9 h.", "HSE06 single point (24 atoms, 32 k-points, spin-polarised): 6.0 min on 16 vCPUs (Intel Xeon).", "HSE06 DFPT permittivity and Born charges with their ground state (24 atoms, 32 k-points, further k-points of its own for the field's response, spin-polarised): 19 min on 32 vCPUs (Intel Xeon).", "PBEsol+U single point, 4 runs (24 atoms, spin-polarised): from 15 s (30 k-points, light settings) to 30 s (48 k-points) on 4 vCPUs (Intel Xeon), summing to 92 s.", "PBEsol+U single point, 2 runs (24 atoms, spin-polarised): 18 s (144 k-points) and 34 s (240 k-points) on 16 vCPUs (Intel Xeon).", "PBEsol+U search for the lowest filling of the orbitals, 2 runs (24 atoms, 16 k-points, spin-polarised, light settings): 14 to 43 s each on 4 vCPUs (Intel Xeon).", "PBEsol+U relaxation (24 atoms, 96 k-points, spin-polarised, 5 steps): 22 s on 16 vCPUs (Intel Xeon).", "PBEsol+U single point with band energies, 3 runs (24 atoms, 144 k-points, spin-polarised): from 29 s (bands at 14 k-points) to 84 s (bands at 145 k-points) on 16 vCPUs (Intel Xeon), summing to 2.4 min.", "PBEsol+U DFPT Γ-point phonons, permittivity and Born charges with their ground state (24 atoms, 144 k-points, further k-points of its own for the field's response, spin-polarised): 9.1 min on 16 vCPUs (Intel Xeon).", "PBEsol+U single point with Berry-phase polarisation, 9 runs (24 atoms, 486 k-points, spin-polarised): 69 s to 3.9 min each on 16 vCPUs (Intel Xeon), summing to 19 min.", "Together these used 61 vCPU-hours."]}}